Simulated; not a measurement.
{"formula": "K2ThSeS2", "space_group": "C2/m", "property": "relaxed structure and formation energy", "method": {"name": "r²SCAN+rVV10", "program": "our DFT code"}, "notes": ["A learned potential took the relaxation's first steps, and DFT finished it. No distortion of lower symmetry was looked for, except any that an order of spins or orbitals brings, so the crystal may be unstable against one.", "The values with spin–orbit coupling rest on a further run, with no atom moved. All the others leave it out. In our tests on ThN and ThTe, the coupling raised the formation energy by 0.01 eV per atom in our DFT code, but by 0.06 and 0.03 in VASP.", "The hull is built from a list of measured and predicted phases of these elements, in the same method. Most of those were relaxed by a learned potential and then loosely by DFT, which in a few left the potential's cell as it was.", "In our tests the cohesive energies of Th to Cm missed by up to 1 eV per atom.", "A label such as K1 counts that element's sites, in the structure's order.", "The formation energy is relative to bcc K, fcc Th, trigonal Se and orthorhombic S₈.", "Our list of phases has no other structure of this formula, so none was compared.", "Thorium has no stable isotope, so this crystal is radioactive.", "The gap in r²SCAN+rVV10 is typically 20 to 30% too narrow, by our tests."], "values": {"formation_energy_eV_per_atom": -1.935, "energy_above_hull_meV_per_atom": 6, "cohesive_energy_eV_per_atom": 4.78, "band_gap_eV": 3.14, "gap_is_direct": false, "least_direct_gap_eV": 3.21, "density_g_per_cm3": 4.2, "volume_Å3_per_atom": 29.86, "magnetic_order": "none", "formation_energy_with_spin_orbit_eV_per_atom": -1.935, "band_gap_with_spin_orbit_eV": 3.08, "least_direct_gap_with_spin_orbit_eV": 3.16, "dimensions_of_bonding": 3, "is_polar": false, "nearest_neighbours_Å": {"Th–S": 2.79, "Th–Se": 2.95, "K–Se": 3.1, "K–S": 3.12}, "neighbours": {"K1": "2 Se at 3.10 Å and 4 S at 3.39 Å [KSe₂S₄ octahedron, angles 79 to 101°]", "K2": "2 Se at 3.16 Å and 4 S at 3.17 Å [KSe₂S₄ octahedron, angles 82 to 98°]", "K3": "4 S (2 at 3.12 and 2 at 3.44 Å) and 2 Se at 3.28 Å [KS₄Se₂ octahedron, uneven bonds, angles 77 to 101°]", "Th": "4 S (2 at 2.79 and 2 at 2.81 Å) and 2 Se at 2.95 Å [ThS₄Se₂ octahedron, angles 81 to 96°]", "Se": "2 Th at 2.95 Å and 4 K (1 at 3.10, 1 at 3.16 and 2 at 3.28 Å)", "S": "2 Th at 2.79 and 2.81 Å (99° apart) and 4 K at 3.12 to 3.44 Å"}, "lowest_mixture_of_other_formulas": [{"formula": "K2ThS3", "space_group": "C2/m", "share_of_atoms": 0.667, "formation_energy_eV_per_atom": -1.986, "structure_is_from": "Alexandria"}, {"formula": "K2ThSe3", "space_group": "C2/m", "share_of_atoms": 0.333, "formation_energy_eV_per_atom": -1.852, "structure_is_from": "Alexandria"}], "energy_above_that_mixture_meV_per_atom": 6}, "structure": {"cell": {"a": 7.461, "b": 12.997, "c": 7.827, "beta": 109.2}, "sites": [["K", "2a", 0, 0, 0], ["K", "2d", 0, 0.5, 0.5], ["K", "4g", 0, 0.3378, 0], ["Th", "4h", 0, 0.1721, 0.5], ["Se", "4i", 0.2124, 0, 0.7196], ["S", "8j", 0.2424, 0.1845, 0.291]], "relaxed_in": "r²SCAN+rVV10", "before_relaxation": {"source": "a calculated one, made by putting other elements into a structure from the Materials Project or the Crystallography Open Database and relaxing it with the learned potential PET-OMat", "space_group": "C2/m", "cell": {"a": 7.529, "b": 13.14, "c": 7.981, "beta": 109.32}, "sites": [["K", "2a", 0, 0, 0], ["K", "2d", 0, 0.5, 0.5], ["K", "4g", 0, 0.3372, 0], ["Th", "4h", 0, 0.1725, 0.5], ["Se", "4i", 0.2082, 0, 0.7171], ["S", "8j", 0.2407, 0.1866, 0.2956]]}}, "notes_on_the_results": {"notes": ["Through its 2 Se and 4 S, Th shares edges with 3 Th. That count leaves out K.", "No moments survive from a start with parallel spins.", "The band gap is indirect, from Γ to the zone-boundary point k = (0, 1, 0). The least direct gap lies at the zone-boundary point k = (0, 1, 0). Here k is in the reciprocal axes of the conventional cell."], "on_the_method": {"known_error": "On compounds with a large volume per atom in our tests, it missed measured formation enthalpies by 0.06 eV per atom and volumes by 1.7% on average. Its competing phases and elements may have used any of our builds. Put on one zero, their energies agreed within 0.13 meV per atom in nine of ten, but about one magnetic run in fifty ended in another state."}}, "run_times": {"relaxation_and_ground_state": ["The learned potential PET-MAD, first guess at the structure, which DFT may not use (12 atoms): 11 s on 4 vCPUs (AMD EPYC).", "Our DFT code, r²SCAN+rVV10 single point, 2 runs (12 atoms, 3×3×3 k-mesh): 21 s and 22 s (spin-polarised) on 4 vCPUs (Intel Xeon).", "Our DFT code, r²SCAN+rVV10 single point (12 atoms, 108 k-points): 6 s on 16 vCPUs (AMD EPYC).", "Our DFT code, r²SCAN+rVV10 relaxation (12 atoms, 3×3×3 k-mesh, 6 steps): 6 s on 16 vCPUs (AMD EPYC).", "Our DFT code, r²SCAN+rVV10 single point with band energies (12 atoms, 3×3×3 k-mesh, bands at 69 k-points): 16 s on 16 vCPUs (Intel Xeon).", "Our DFT code, r²SCAN+rVV10 single point with band energies (12 atoms, 3×3×3 k-mesh, bands at 10 k-points): 27 s on 4 vCPUs (Intel Xeon).", "Our DFT code, r²SCAN+rVV10+SOC single point with band energies (12 atoms, 3×3×3 k-mesh, bands at 10 k-points): 22 s on 16 vCPUs (Intel Xeon).", "Together these used 19 vCPU-minutes."]}}